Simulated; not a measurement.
{"formula": "LaNi2Ge3", "space_group": "I4/mmm", "property": "orbital make-up of the electronic states", "method": {"name": "r²SCAN, with Löwdin's projections of the states", "program": "our DFT code", "known_error": "In our tests on 61 crystals, our DFT code and VASP agreed within 0.05 eV on a centre and 1 point on a share nine times in ten, but another choice of orbitals often changes a share by 10 to 60% of itself, and typically moves a centre by 0.1 eV, or by 0.3 for an early metal's d and 0.7 for a metal's p."}, "notes": ["Our DFT code projects the states on free atoms' orbitals, made orthogonal by Löwdin's method, and our own script averages over energy, so counts and shares are approximate.", "A shell's centre is the mean energy of the middle 80% of its filled states, over all its element's atoms, and its marks are the means around their 10% and 90% points. Its count includes its share of the bonds, so a formally empty shell has one too.", "Energies are from the Fermi level, and states are counted down to −12 eV, or −17 for La 5d, Ge 4s and Ge 4p. A shell may have gaps between its marks, so its centre is a mean and needn't be a level. Weight in a distant band can pull a mark far out, and the centre too.", "Densities of states are of both spins, and are converged to about 5%, except beside narrow peaks and in dips. Those at the Fermi level are averaged over about 0.1 eV, so beside a steep edge they take in its tail.", "The rest of the states lies in shells that aren't named, such as most elements' outer s, or in no orbital, as between the atoms. Most metals' empty p shells aren't projected on, so their neighbours' counts and shares take in part of that weight.", "The d shell of La is wide enough to take in part of the neighbours' states, so its weight in the filled states and at the Fermi level can be too high.", "The f shell of La is empty in the free atom, so its count is mixed in from other states, and its weight in the filled states and at the Fermi level depends much on the projection."], "values": {"filled_shells": {"La 5d": {"electrons_per_atom": 2.3, "centre_eV": -2.84, "lower_mark_eV": -8.4, "upper_mark_eV": -0.3}, "La 4f": {"electrons_per_atom": 0.2, "centre_eV": -1.92, "lower_mark_eV": -5.2, "upper_mark_eV": -0.3}, "Ni 3d": {"electrons_per_atom": 8.9, "centre_eV": -2.02, "lower_mark_eV": -3.4, "upper_mark_eV": -0.9}, "Ge 4s": {"electrons_per_atom": 1.4, "centre_eV": -8.76, "lower_mark_eV": -11.1, "upper_mark_eV": -4.4}, "Ge 4p": {"electrons_per_atom": 2.8, "centre_eV": -3.26, "lower_mark_eV": -7.7, "upper_mark_eV": -0.8}}, "states_at_the_fermi_level_per_eV_per_atom": 0.51, "mean_states_per_eV_per_atom_in_ranges_from_the_fermi_level": {"−1.5 to 0 eV": 0.83, "−0.3 to 0 eV": 0.58, "0 to 0.3 eV": 0.53, "0 to 1.5 eV": 0.35}, "shares_at_the_fermi_level_percent": {"Ni 3d": 38, "Ge 4p": 28, "La 5d": 22, "Ge 4s": 3, "La 4f": 3, "the rest": 5}, "states_at_the_fermi_level_per_eV_per_atom_of_its_element": {"La 5d": 0.68, "La 4f": 0.086, "Ni 3d": 0.59, "Ge 4s": 0.035, "Ge 4p": 0.29}}, "structure": {"cell": {"a": 4.159, "c": 24.354}, "sites": [["La", "4e", 0, 0, 0.1526], ["Ni", "4d", 0, 0.5, 0.25], ["Ni", "4e", 0, 0, 0.4025], ["Ge", "4e", 0, 0, 0.3009], ["Ge", "8g", 0, 0.5, 0.0507]], "relaxed_in": "r²SCAN", "starting_structure": "a calculated one from the Alexandria database"}, "ground_state": {"method": "r²SCAN", "program": "our DFT code", "energy_above_hull_meV_per_atom": 62, "magnetic_order": "none"}, "notes_on_the_results": {"notes": ["Within 1.5 eV of the Fermi level the density of states, per eV and atom and averaged over about 0.1 eV, is highest (1.90) at the lower end of that range. Within 1.5 eV of the Fermi level it is lowest (0.20) at +1.35 eV."]}, "run_times": {"this_property": ["Our DFT code, r²SCAN single point with density of states (12 atoms, 9×9×9 k-mesh, 16×16×16 k-mesh for the density of states): 67 s on 16 vCPUs (Intel Xeon)."]}}